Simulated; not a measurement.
{"formula": "GaSe", "space_group": "P-6m2", "property": "orbital make-up of the electronic states", "method": {"name": "r²SCAN+rVV10, with Löwdin's projections of the states", "program": "our DFT code", "known_error": "In our tests on 61 crystals, our DFT code and VASP agreed within 0.05 eV on a centre and 1 point on a share nine times in ten, but another choice of orbitals often changes a share by 10 to 60% of itself, and typically moves a centre by 0.1 eV, or by 0.3 for an early metal's d and 0.7 for a metal's p."}, "notes": ["Our DFT code projects the states on free atoms' orbitals, made orthogonal by Löwdin's method, and our own script averages over energy, so counts and shares are approximate.", "A shell's centre is the mean energy of the middle 80% of its filled states, over all its element's atoms, and its marks are the means around their 10% and 90% points. Its count includes its share of the bonds, so a formally empty shell has one too.", "Energies are from the valence-band top, and states are counted down to −17 eV. A shell may have gaps between its marks, so its centre is a mean and needn't be a level. Weight in a distant band can pull a mark far out, and the centre too.", "The shares of the highest filled and the lowest empty state are means over any states that are degenerate with them. Those within 0.3 eV can differ, since a flatter band nearby can outweigh that state.", "The rest of the states lies in shells that aren't named, such as most elements' outer s, or in no orbital, as between the atoms.", "These states are calculated without spin–orbit coupling, which would split Se 4p.", "The remaining notes are on the crystal's structure and ground state.", "The gap in r²SCAN+rVV10 is typically 20 to 30% too narrow, by our tests."], "values": {"filled_shells": {"Ga 4s": {"electrons_per_atom": 1.1, "centre_eV": -6.9, "lower_mark_eV": -12.1, "upper_mark_eV": -3.1}, "Ga 4p": {"electrons_per_atom": 1.8, "centre_eV": null, "lower_mark_eV": null, "upper_mark_eV": -1.7}, "Se 4p": {"electrons_per_atom": 4.4, "centre_eV": -3.31, "lower_mark_eV": -6.6, "upper_mark_eV": -1.6}}, "shares_within_0.3_eV_of_the_valence_band_top_percent": {"Se 4p": 72, "Ga 4p": 19, "Ga 4s": 6, "the rest": 3}, "shares_within_0.3_eV_of_the_conduction_band_bottom_percent": {"Ga 4p": 39, "Se 4p": 25, "Ga 4s": 20, "the rest": 16}, "shares_of_the_highest_filled_state_percent": {"Se 4p": 75, "Ga 4p": 17, "Ga 4s": 5, "the rest": 3}, "shares_of_the_lowest_empty_state_percent": {"Ga 4s": 38, "Ga 4p": 18, "Se 4p": 17, "the rest": 27}}, "structure": {"cell": {"a": 3.755, "c": 16.064}, "sites": [["Ga", "2g", 0, 0, 0.0757], ["Ga", "2h", "1/3", "2/3", 0.4243], ["Se", "2g", 0, 0, 0.3523], ["Se", "2i", "2/3", "1/3", 0.1477]], "relaxed_in": "r²SCAN+rVV10", "starting_structure": "a measured one from the Crystallography Open Database"}, "ground_state": {"method": "r²SCAN+rVV10", "program": "our DFT code", "energy_above_hull_meV_per_atom": 0, "magnetic_order": "none"}, "notes_on_the_results": {"notes": ["Part of Ga 4p lies far down, among the s bands, which pull its lower mark down to −13.6 eV, and can pull its centre too, which comes out at −4.99 eV, so neither is given as a value."]}, "run_times": {"this_property": ["Our DFT code, r²SCAN+rVV10 single point with density of states (8 atoms, 192 k-points, 1,156-point k-mesh for the density of states): 16 s on 16 vCPUs (Intel Xeon)."]}}